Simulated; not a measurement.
{"formula": "SbBrO2F6", "space_group": "P2/c", "property": "electric field gradients and quadrupole couplings", "method": {"name": "r²SCAN+rVV10", "program": "dft", "known_error": "In our tests on 74 crystals, 83 quadrupole couplings of various elements lay typically 10% from the measured ones, and within 25% four times in five, though small ones can be far off."}, "notes": ["The gradients are for atoms at rest. Vzz is the tensor's principal value of largest size. A coupling is the size of eQVzz/h, for the isotope's tabulated quadrupole moment Q (Stone, IAEA, INDC(NDS)-0833, 2021). A site's number counts its element's sites in the structure's order.", "Spin–orbit coupling is left out, which can move the gradients at and beside Sb. In our tests it moved some heavy elements' by next to nothing, and Bi's in Bi₂Se₃ by over half.", "The remaining notes are on the crystal's structure and ground state.", "In a crystal of molecules, the gap in r²SCAN+rVV10 was typically 35 to 45% narrower than by G₀W₀ in our tests."], "values": {"sites": {"Sb": {"Vzz_1e21_V_per_m2": 1.28, "asymmetry": 0.64, "isotope": "121Sb", "quadrupole_coupling_size_MHz": 16.8, "highest_NQR_line_MHz": 4.72}, "Br": {"Vzz_1e21_V_per_m2": -30.6, "asymmetry": 0.42, "Vzz_axis": "along b", "isotope": "79Br", "quadrupole_coupling_size_MHz": 228, "highest_NQR_line_MHz": 117}, "O": {"Vzz_1e21_V_per_m2": -17.7, "asymmetry": 0.45, "isotope": "17O", "quadrupole_coupling_size_MHz": 11.0, "highest_NQR_line_MHz": 3.17}, "F1": {"Vzz_1e21_V_per_m2": 16.4, "asymmetry": 0.01}, "F2": {"Vzz_1e21_V_per_m2": 16.4, "asymmetry": 0.13}, "F3": {"Vzz_1e21_V_per_m2": 15.8, "asymmetry": 0.07}}}, "structure": {"cell": {"a": 7.094, "b": 5.742, "c": 9.725, "beta": 132.84}, "sites": [["Sb", "2e", 0, 0.0198, 0.25], ["Br", "2f", 0.5, 0.6391, 0.25], ["O", "4g", 0.3569, 0.4833, 0.0673], ["F", "4g", 0.1451, 0.2426, 0.2044], ["F", "4g", 0.1395, 0.2265, 0.7083], ["F", "4g", 0.301, 0.0129, 0.5086]], "relaxed_in": "r²SCAN+rVV10", "starting_structure": "a measured one from the Crystallography Open Database"}, "ground_state": {"method": "r²SCAN+rVV10", "program": "dft", "energy_above_hull_meV_per_atom": 53, "magnetic_order": "none"}, "notes_on_the_results": {"notes": ["By Löwdin's projections, Br's p orbital along the axis of Vzz holds 1.17 electrons, and the two across it 1.02 each on average. These counts move charge from anions to cations, so they compare only between sites with like neighbours, and to about 0.03 electron. In our tests an imbalance of under 0.2 electron followed the gradient poorly.", "The remaining notes are on the crystal's structure and ground state.", "Its volume ends 5% smaller than in the measured structure from which it began. The calculation leaves out thermal and zero-point expansion."]}, "run_times": {"this_property": ["r²SCAN+rVV10 single point with electric field gradients (20 atoms, 128 k-points): 11 s on 16 vCPUs (Intel Xeon).", "r²SCAN+rVV10 single point (20 atoms, 128 k-points): 12 s on 16 vCPUs (AMD EPYC).", "Together these used 6.1 vCPU-minutes."]}}